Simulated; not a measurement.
{"fragment": "WO2Cl2", "formula": "WO2Cl2", "covered_by": "Cl*, 10 in the cell, or 8.0 a nm²", "face": "tetragonal WSi₂(112)", "about": "Part of a network of reactions for the thermal atomic layer deposition of WSi2 on itself. The slab was cut from the crystal at rev-vdW-DF2's lattice (a = 3.226, c = 7.858 Å), and is 8.4 Å thick, with its lowest 57% of atoms held and Si outermost. In rev-vdW-DF2 it had the lowest surface energy of 19 endings of 9 low-index faces that aren't polar, each in its smallest cell, at chemical potentials midway between those of the film's equilibria with its two neighbouring solids. In rev-vdW-DF2's tests of this slab with Cl, CO and an adatom, a finer k-mesh than the energies' moved an energy of adsorption by up to 0.005 eV (0.3%), a wider cell (where the site was the same) by 0.04 eV (2.4%), and more held layers by 0.09 eV (5.5%), where the percentages are of those energies' mean size. Its outer atoms shift off their symmetric places, in patterns that lie within 0.02 eV a cell of one another. The film is taken to be this form of the crystal, though it may grow in another, or be amorphous.", "method": "Plane-wave PAW DFT in our DFT code. rev-vdW-DF2 made the structures and vibrations, from starts that learned potentials proposed, and r²SCAN+rVV10, optB88-vdW and RPBE are single points on those structures. optB88-vdW is close kin to rev-vdW-DF2, so their agreement shows little. RPBE has no dispersion, so it binds large fragments too weakly, to the slab and to each other. A star marks what is adsorbed. Energies are electronic, with no zero-point energy unless they say so. PET-MAD ran with D3 dispersion. The slab is W24Si60, with its lowest 48 atoms held, in a cell of 1.24 nm² by 27.5 Å, with a dipole correction. Its k-mesh is 2×2 shifted for structures and 3×3 for energies, which are extrapolated from a Gaussian smearing of 0.2 eV. Each energy had a search for lower electronic states. rev-vdW-DF2's also tested for a magnet, and the other methods have spin only where it found one. In a bond or a structure the slab's atoms are marked (s) and the layer's (l), and z is from the slab's highest atom under the layer alone. Atoms count as bonded within 1.22 times the sum of their covalent radii plus 0.1 Å, and hollows of different stacking aren't told apart. Wavenumbers are with the slab held still, so by the reduced mass the stretch of a bond to one of its atoms is too low, by up to about half where that atom is much the lighter. The layer is held still too, so the stretch of a heavy atom's bond to one of its light atoms can be several times too low. The layer's copies are spectators, and whatever the equation names is added to them. Every structure has that same count, which stay whole on the slab but are arranged anew, and its energy is taken against the layer alone, as its own search arranged it, which needn't be the lowest way. What is added can squeeze the spectators into the rest of a small cell, which can cost more than on a wide face at this coverage. Only a metal atom that is added, bare or in a complex, may bond to spectators, and not if one of its ligands is their like. Any other bond to one counts as another species, and so as another step. Whether such a layer would form, or last at a process's temperature, isn't tested here.", "the_layer_alone_in_rev-vdW-DF2": {"copies_by_their_bonds": {"Cl to 1 Si": 9, "Cl to 1 Si and 1 W": 1}, "it_rebuilds_the_face": "It moves atoms of the slab by up to about 1.8 Å."}, "known_errors": ["Against 9 binding energies of H, O and small molecules on Ru, Rh and Ir, derived from measurements, the mean absolute error was 0.33 eV (29% of the mean size) in rev-vdW-DF2, 0.49 (43%) in r²SCAN+rVV10, 0.33 (29%) in optB88-vdW and 0.29 (25%) in RPBE. In rev-vdW-DF2, all of them were too strong. RPBE's error is mostly that of NH₃ and two alkanes, which it binds too weakly or not at all. In rev-vdW-DF2, 7 differences between them of over 0.2 eV (0.61 on average) were 25% off, and 100% had the right sign. So rev-vdW-DF2 missed our pass mark (0.2 eV and 25%, with differences under 50% off and 85% right in sign). Trends between faces are barely tested. No measured case had a halogen, a precursor or a large ligand, or was on Mo or a compound.", "In all 26 whole reactions that were checked against tabulated enthalpies (of metal halides, carbonyls and RuO₄), all four methods put the way from the gaseous precursor to the film too far uphill, by a mean 1.6 to 1.9 eV a molecule (47% to 57% of the mean size). Their spread doesn't show this error, and how it's shared among the steps is unknown.", "That check is of clean faces. Among spectators only two values were checked, water's binding among O on Ru and CO's barrier to burning among O on Rh (with 0.44 of a layer, against the measured 0.5), and the mean absolute error was 0.18 eV (20% of the mean size) in rev-vdW-DF2, 0.33 (37%) in r²SCAN+rVV10, 0.18 (21%) in optB88-vdW and 0.27 (30%) in RPBE. These are too few for a pass.", "A lower arrangement may exist. A fragment that is no step's reactant has seldom had such a start.", "Of 161 random states and tops on covered faces, a search twice as long from another seed found one lower by over 0.1 eV for 29 (18%), by 1.12 eV at most, and only a higher one for 25. It found one for 1 of the 2 that had none.", "In 14 random cases with no spin in the narrower cells, VASP's r²SCAN+rVV10 gave the saddles' heights over their two ends within 0.008 eV of this program's on average (1.0% of their mean size), and 0.04 eV at worst."], "search": "The learned potential PET-MAD relaxed 112 starts, and then 128 changes to the lowest. The starts brought the free molecule down onto the layer or into a hole in it, or took its poses from the clean face, so a lower form may lie behind a barrier. Some were set aside, as a spectator rose out of contact with the slab (12 starts); it bonded to a spectator (9 starts); one of the slab's atoms left its site (3 starts). Another learned potential relaxed the lowest again. DFT relaxed 5 of the proposed structures. The given state is from one that was taken from the path of a step.", "reaction": "WO2Cl2(g) → WO2Cl2*", "its_energy_eV": {"covered": {"rev-vdW-DF2": -0.68, "r²SCAN+rVV10": -1.16, "optB88-vdW": -0.59, "RPBE": 2.18, "range": "3.34 eV, 290% of their mean size (0.57 eV without RPBE)", "signs": "differ, but only by RPBE's"}, "clean": {"rev-vdW-DF2": -2.94, "r²SCAN+rVV10": -3.32, "optB88-vdW": -2.98, "RPBE": -1.45}}, "rise_from_the_clean_face_eV": {"rev-vdW-DF2": 2.26, "r²SCAN+rVV10": 2.16, "optB88-vdW": 2.38, "RPBE": 3.64, "range": "1.48 eV, 57% of their mean size (0.22 eV without RPBE)", "signs": "agree"}, "entrance": "PET-MAD pressed the molecule through the layer onto the slab and lifted it off in several ways, and DFT relaxed only the highest point of the lowest one or two, with the height of its centre held and springs that keep its bonds from stretching far, which can raise it. A point whose layer then moved by over 0.8 Å is passed over, so the easiest way in may be lower. It lay 3.9 Å from the slab, and at 3.15 eV against the free molecule in rev-vdW-DF2. It was still 1.1 Å above the layer there, so that energy probably comes from bending the molecule or rearranging the layer, which weren't told apart. It may be a real cost of getting ready to bind, or may be the search's.", "in_rev-vdW-DF2": {"bonded": "W to 5 Si and 2 W; Cl to 1 Si; O to 1 Si and 1 W; O to 2 Si", "bonded_on_the_clean_face": "W to 3 Si and 1 W; O to 1 Si (×2)", "bonds_to_the_slab_Å": {"W1–Si(s)": [2.54, 2.56, 2.6, 2.71, 2.91], "W1–W(s)": [2.94, 3.35], "Cl2–Si(s)": [2.16], "O4–Si(s)": [1.7], "O4–W(s)": [2.17], "O5–Si(s)": [1.75, 1.79]}, "own_bonds_Å": {"W1–Cl2": 2.6, "W1–Cl3": 2.33, "W1–O4": 2.12, "W1–O5": 2.13}, "bader_charge_e": -2.72, "bader_charges_e": {"W1": 1.23, "Cl2": -0.6, "Cl3": -0.48, "O4": -1.36, "O5": -1.51}, "work_function_eV": {"the_layer_alone": 5.82, "with_it": 5.75}, "to_the_nearest_spectators_Å": ["O5–Cl(l) 2.93", "Cl3–Cl(l) 3.08", "O4–Cl(l) 3.12"], "structure_Å": "W1 0.00 0.00 -0.34; Cl2 -2.09 0.80 0.99; Cl3 0.85 0.52 1.76; O4 1.44 -1.55 -0.48; O5 -0.94 -1.85 0.16; Si(s) 0.13 -0.30 -2.87; W(s) 2.61 -0.96 -2.21; W(s) -0.62 2.09 -2.31; Si(s) 1.78 1.47 -1.54; Si(s) -1.60 -1.84 -1.51; Si(s) 0.41 -2.88 -0.25; Si(s) -2.34 0.60 -1.15; Cl(l) 0.79 -3.73 1.59; Cl(l) 3.85 0.91 1.13; Cl(l) 3.83 -2.95 0.96"}, "doubts": ["Some of these results are doubtful; see the notes after them."], "notes_on_the_results": {"doubts": ["WO2Cl2*, with the layer, moves an atom of the slab by about 1.8 Å, so it doesn't simply lie on the face as that was cut.", "In rev-vdW-DF2 1 of 5 starts of WO2Cl2* didn't stay as they were. The lowest of those moved an atom of the surface by 2.9 Å, 0.06 eV above the given state.", "On PET-MAD 13 of 112 starts of WO2Cl2* on the clean face broke up, so it may split as it lands. Its state is only the lowest that stayed whole."]}, "run_times": ["a search for a fragment's layers with the learned potential PET-MAD (102 atoms): 2,910 s on 16 vCPUs (AMD EPYC).", "anneals by molecular dynamics, and relaxations with a learned potential, and not DFT (94 atoms): 142 s on one shared H100.", "relaxations with a learned potential, and not DFT, 2 runs (94 to 99 atoms): 2 s each on one shared H100.", "rev-vdW-DF2 relaxation of a slab in our DFT code, 10 runs (94 to 99 atoms): 66 to 451 s each on 16 vCPUs (AMD EPYC, Intel Xeon).", "rev-vdW-DF2 single point on a slab in our DFT code, with a search for lower electronic states, 5 runs (94 to 99 atoms): 36 to 598 s each on 16 vCPUs (AMD EPYC, Intel Xeon).", "a search for a fragment's poses with the learned potential PET-MAD (89 atoms): 1,208 s on 16 vCPUs (AMD EPYC).", "a search for a fragment's poses among spectators with the learned potential PET-MAD (99 atoms): 2,225 s on 16 vCPUs (Intel Xeon).", "r²SCAN+rVV10 single point on a slab in our DFT code, with a search for lower electronic states, 3 runs (94 to 99 atoms): 123 to 136 s each on 16 vCPUs (AMD EPYC).", "optB88-vdW single point on a slab in our DFT code, with a search for lower electronic states, 3 runs (94 to 99 atoms): 36 to 56 s each on 16 vCPUs (AMD EPYC).", "RPBE single point on a slab in our DFT code, with a search for lower electronic states, 3 runs (94 to 99 atoms): 33 to 59 s each on 16 vCPUs (AMD EPYC, Intel Xeon).", "rev-vdW-DF2 force constants of an adsorbate by finite differences in our DFT code (99 atoms): 703 s on 16 vCPUs (Intel Xeon).", "rev-vdW-DF2 relaxation with a molecule's height held in our DFT code, with the learned potential PET-MAD choosing the steps (99 atoms): 121 s on 16 vCPUs (AMD EPYC)."]}